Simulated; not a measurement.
{"formula": "YNb2O5N", "space_group": "P1", "property": "Bader charges", "method": {"name": "r²SCAN, with Bader's analysis of the density", "program": "our DFT code", "known_error": "In our tests on over 100 crystals, our DFT code's and VASP's mean charges of an element differed by 0.01 e in the median, and by about 0.3 e at most, in perchlorates, where our DFT code's match a calculation with all the electrons."}, "notes": ["Sites are numbered by element in the order of the structure's list, and are given only where an element's atoms differ by 0.05 e or more.", "A Bader charge is not an oxidation state: in a salt it's usually smaller, and in an alloy it also counts how the atoms share the space.", "Our own script averages the atoms' charges, and gives any maximum of the density on a bond between two like atoms of a non-metal or metalloid to those atoms.", "The remaining notes are on the crystal's structure and ground state.", "The gap in r²SCAN is typically 20 to 30% too narrow, by our tests."], "values": {"mean_charges_e": {"Y": 2.28, "Nb": 2.75, "O": -1.26, "N": -1.48}, "charges_of_unlike_sites_e": {"Nb1": 2.85, "Nb2": 2.58, "Nb3": 2.74, "Nb4": 2.73, "Nb5": 2.72, "Nb6": 2.84, "Nb7": 2.78, "Nb8": 2.78, "O1": -1.26, "O2": -1.26, "O3": -1.22, "O4": -1.32, "O5": -1.32, "O6": -1.31, "O7": -1.26, "O8": -1.23, "O9": -1.27, "O10": -1.24, "O11": -1.2, "O12": -1.21, "O13": -1.3, "O14": -1.31, "O15": -1.3, "O16": -1.31, "O17": -1.19, "O18": -1.21, "O19": -1.22, "O20": -1.28, "N1": -1.4, "N2": -1.54, "N3": -1.5, "N4": -1.49}, "mean_basin_volumes_Å3": {"Y": 12.1, "Nb": 9.5, "O": 13.1, "N": 13.9}}, "structure": {"cell": {"a": 5.247, "b": 5.651, "c": 14.889, "alpha": 90.03, "beta": 89.9, "gamma": 89.58}, "sites": [["Y", "1a", 0, 0, 0], ["Y", "1a", -0.0007, 0.5036, 0.4956], ["Y", "1a", 0.4774, 0.9722, 0.4978], ["Y", "1a", 0.4821, 0.4719, 0.9998], ["Nb", "1a", 0.0491, 0.5434, 0.8291], ["Nb", "1a", 0.0604, 0.0406, 0.659], ["Nb", "1a", 0.4412, 0.4334, 0.3247], ["Nb", "1a", 0.441, 0.9338, 0.1699], ["Nb", "1a", 0.5343, 0.4213, 0.6566], ["Nb", "1a", 0.5589, 0.9217, 0.833], ["Nb", "1a", 0.9214, 0.5497, 0.1638], ["Nb", "1a", 0.9215, 0.05, 0.3307], ["O", "1a", 0.1087, 0.877, 0.2386], ["O", "1a", 0.1105, 0.3779, 0.2537], ["O", "1a", 0.158, 0.3235, 0.9126], ["O", "1a", 0.1982, 0.6798, 0.088], ["O", "1a", 0.2781, 0.7952, 0.9072], ["O", "1a", 0.2007, 0.1793, 0.4034], ["O", "1a", 0.3233, 0.1504, 0.0821], ["O", "1a", 0.3219, 0.6518, 0.4095], ["O", "1a", 0.3756, 0.5962, 0.7597], ["O", "1a", 0.3815, 0.0921, 0.7443], ["O", "1a", 0.659, 0.1435, 0.9148], ["O", "1a", 0.6606, 0.6444, 0.58], ["O", "1a", 0.7572, 0.1674, 0.5937], ["O", "1a", 0.7743, 0.666, 0.9084], ["O", "1a", 0.7096, 0.3067, 0.4061], ["O", "1a", 0.7096, 0.8064, 0.0871], ["O", "1a", 0.8183, 0.8294, 0.4117], ["O", "1a", 0.8212, 0.328, 0.0813], ["O", "1a", 0.864, 0.3727, 0.7457], ["O", "1a", 0.8806, 0.8649, 0.764], ["N", "1a", 0.1589, 0.8125, 0.5852], ["N", "1a", 0.264, 0.2926, 0.5917], ["N", "1a", 0.6078, 0.6205, 0.2368], ["N", "1a", 0.6102, 0.121, 0.255]], "relaxed_in": "r²SCAN", "starting_structure": "a calculated one from the Materials Project"}, "ground_state": {"method": "r²SCAN", "program": "our DFT code", "energy_above_hull_meV_per_atom": 59, "magnetic_order": "none"}, "run_times": {"this_property": ["Our DFT code, r²SCAN single point with Bader charges (36 atoms, 100 k-points): 47 s on 16 vCPUs (AMD EPYC)."]}}